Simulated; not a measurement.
{"formula": "K2OsBr6", "space_group": "C2/m", "property": "effective masses", "method": {"name": "r²SCAN+rVV10 without spin–orbit coupling or phonons, as the bare bands' conductivity masses, averaged over each edge's carriers at 300 K", "program": "The DFT code and BoltzTraP2 26.3.1"}, "notes": ["A carrier's mass is the harmonic mean over directions.", "The distance to the next band is the least at one k-point, among the states within 0.1 eV of the edge.", "Spin–orbit coupling on its heavy atoms can change the masses markedly.", "The moments are held in their order, which a real crystal may have lost at 300 K. Another order, even of nearly the same energy, can halve or double a heavy mass.", "Values are capped at 50 mₑ. A heavier mass is only rough, and the interpolation's noise can make it far too light.", "The remaining notes are on the crystal's structure and ground state.", "Without a U, the gap in r²SCAN+rVV10 of a compound with moments on an open d shell can be several times too narrow.", "The magnetic orders were compared without spin–orbit coupling, which is strong on Os, and can change which is lowest.", "r²SCAN+rVV10 can choose the wrong magnetic order, or give one to a crystal that really has none."], "caution": "Some of these results are doubtful; see the notes after them.", "values": {"electron_mass_mₑ": 5.7, "electron_masses_by_direction_mₑ": {"at 2° from the normal to the bc plane": 3.7, "at 2° from c": 7.0, "along b": 9.1}, "electron_density_of_states_mass_mₑ": 6.3, "effective_density_of_conduction_states_at_300_K_per_cm3": 4e+20, "distance_to_the_next_conduction_band_of_its_spin_eV": 0.0, "hole_mass_mₑ": 2.2, "hole_masses_by_direction_mₑ": {"along b": 1.4, "along c": 1.6, "normal to the bc plane": "over 50"}, "hole_density_of_states_mass_mₑ": 3.5, "effective_density_of_valence_states_at_300_K_per_cm3": 1.6e+20, "distance_to_the_next_valence_band_of_its_spin_eV": 0.44}, "structure": {"cell": {"a": 12.057, "b": 7.379, "c": 7.605, "beta": 128.09}, "sites": [["K", "4i", 0.2485, 0, 0.7353], ["Os", "2a", 0, 0, 0], ["Br", "4i", 0.2559, 0, 0.303], ["Br", "8j", 0.03, 0.2386, 0.798]], "relaxed_in": "r²SCAN+rVV10", "starting_structure": "a calculated one from the Open Quantum Materials Database"}, "ground_state": {"method": "r²SCAN+rVV10", "program": "dft", "energy_above_hull_meV_per_atom": 0, "magnetic_order": "antiferromagnetic"}, "notes_on_the_results": {"notes": ["Holes: 1.41 mₑ along b, 1.56 along c and 55000 normal to the bc plane, with a harmonic mean of 2.22. Their density-of-states mass, with all bands and valleys, is 3.47 mₑ. At the edge's own wavevector, the next band of its spin lies 0.44 eV lower. Among the states within 0.1 eV of the edge, that vertical distance is no smaller.", "The gap of these bands, 0.33 eV, is well under HSE06's, 1.42, so their edges may be other states than the real ones, or have other shapes.", "The magnetic cell is twice as large as the crystal's primitive cell. That folds the bands, so the next band can be the same one, brought from another wavevector.", "The remaining notes are on the crystal's structure and ground state.", "By the formula's charges, its Os has four 5d electrons, and in an octahedron spin–orbit coupling usually leaves such an ion with no moment (J = 0). So the real crystal may well have no moments on Os, and no order of them. In our tests K₂OsBr₆ and Ba₂YIrO₆ kept their moments even with the coupling, though both are really non-magnetic (Warzanowski et al., doi:10.1103/PhysRevB.108.125120, 2023; and Hammerath et al., arXiv:1707.06027, 2017)."], "on_the_method": {"known_error": "We have no test on magnets or on bands as narrow as its electrons', whose masses depend strongly on the functional, and whose real carriers often hop as small polarons."}}, "run_times": {"this_property": ["r²SCAN+rVV10 single point with band energies, 6 runs (18 atoms, 72 k-points, spin-polarised): from 27 s (bands at 33 k-points) to 92 s (bands at 320 k-points) on 16 vCPUs (Intel Xeon), summing to 5.7 min.", "BoltzTraP2, band interpolation and Boltzmann transport (18 atoms, 8 bands, 457 irreducible k-points): 3 s on 4 vCPUs (AMD EPYC).", "Together these used 91 vCPU-minutes."]}}